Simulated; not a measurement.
{"series": "Core levels of the products of the adsorption of GeCl4 on Ru(0001)", "what_changes": "how the surface is ended", "about": "These values are gathered from the members' own records, and the series may have further members that aren't given here. A pair of members is compared in the methods that have both. The methods disagree on it if two put it in opposite orders, each by more than any stated margin, and it's otherwise too close to tell if one is within that margin. Signs are counted likewise. A percentage is null where the mean size is within the margin. Agreement between methods doesn't show that they're right.", "quantities": [{"quantity": "Ge 3d5/2 binding energy from the Fermi level, in eV", "methods_and_checks": ["Plane-wave PAW DFT in VASP 6.6.1, as the difference of total energies with and without a core hole, corrected on a surface for the hole's periodic images. Each functional takes the same structure, which r²SCAN+rVV10 in our DFT code relaxed, mostly from a learned potential's proposal. Each element's binding energies are tied to one measured line, so the functionals' agreement on their size shows little, and it's their changes between members that test them. The runs have a frozen core, and on our test molecules r²SCAN's 2p shifts of Al, Si, P and S were on average 6 to 7% larger than all-electron PySCF's, by up to 0.6 eV, and some metals' were off by as large a share or more. A small shift whose initial- and final-state parts nearly cancel can be off by a larger one. A member with unlike atoms of an element gives the sort that its note names. Unless the quantity names an element, that atom can be of another element from one member to the next, as the one that binds comes first. Outside metals each face has its own zero, its vacuum level, so a change of binding energy between faces includes that of their potentials, and spectra wouldn't show it as it stands. Members can differ in their site and coverage, and their own records have the known errors."], "members": [{"member": "bare Ru(0001)", "note": "3d5/2 of Ge in ClGe, bonded to Cl, and to 3 Ru of the surface; its sort is unchecked against measurements", "r²SCAN": 28.88, "RPBE": 29.03, "PBEsol": 29.04}, {"member": "Ru(0001), with a quarter layer of O in hcp hollows (2×2)", "note": "3d5/2 of Ge in Cl2Ge, bonded to 2 Cl, and to O and Ru of the surface; its sort is unchecked against measurements", "r²SCAN": 30.07, "RPBE": 30.11, "PBEsol": 30.07}], "agreement": {"margin": 0.1, "all methods": {"on_each_member's_sign": {"agree": 2, "disagree": 0}, "on_each_pair's_order": {"agree": 1, "disagree": 0}}, "RPBE against r²SCAN": {"on_each_member's_sign": {"agree": 2, "disagree": 0}, "on_each_pair's_order": {"agree": 1, "disagree": 0}, "mean_difference": 0.095, "mean_absolute_difference_as_percent_of_the_mean_size": 0.3, "mean_absolute_difference_in_changes_between_members_as_percent_of_their_mean_size": 9.2}, "PBEsol against r²SCAN": {"on_each_member's_sign": {"agree": 2, "disagree": 0}, "on_each_pair's_order": {"agree": 1, "disagree": 0}, "mean_difference": 0.08, "mean_absolute_difference_as_percent_of_the_mean_size": 0.3, "mean_absolute_difference_in_changes_between_members_as_percent_of_their_mean_size": 13.4}}}, {"quantity": "shift from free GeCl4's Ge bonded to 4 Cl, in eV", "methods_and_checks": ["Plane-wave PAW DFT in VASP 6.6.1, as the difference of total energies with and without a core hole, corrected on a surface for the hole's periodic images. Each functional takes the same structure, which r²SCAN+rVV10 in our DFT code relaxed, mostly from a learned potential's proposal. Each element's binding energies are tied to one measured line, so the functionals' agreement on their size shows little, and it's their changes between members that test them. The runs have a frozen core, and on our test molecules r²SCAN's 2p shifts of Al, Si, P and S were on average 6 to 7% larger than all-electron PySCF's, by up to 0.6 eV, and some metals' were off by as large a share or more. A small shift whose initial- and final-state parts nearly cancel can be off by a larger one. A member with unlike atoms of an element gives the sort that its note names. Unless the quantity names an element, that atom can be of another element from one member to the next, as the one that binds comes first. Outside metals each face has its own zero, its vacuum level, so a change of binding energy between faces includes that of their potentials, and spectra wouldn't show it as it stands. Members can differ in their site and coverage, and their own records have the known errors."], "members": [{"member": "bare Ru(0001)", "note": "3d5/2 of Ge in ClGe, bonded to Cl, and to 3 Ru of the surface; counted from free GeCl4's Ge bonded to 4 Cl; its sort is unchecked against measurements", "r²SCAN": -5.49, "RPBE": -5.33, "PBEsol": -5.04}, {"member": "Ru(0001), with a quarter layer of O in hcp hollows (2×2)", "note": "3d5/2 of Ge in Cl2Ge, bonded to 2 Cl, and to O and Ru of the surface; counted from free GeCl4's Ge bonded to 4 Cl; its sort is unchecked against measurements", "r²SCAN": -4.14, "RPBE": -4.09, "PBEsol": -3.88}], "agreement": {"margin": 0.1, "all methods": {"on_each_member's_sign": {"agree": 2, "disagree": 0}, "on_each_pair's_order": {"agree": 1, "disagree": 0}}, "RPBE against r²SCAN": {"on_each_member's_sign": {"agree": 2, "disagree": 0}, "on_each_pair's_order": {"agree": 1, "disagree": 0}, "mean_difference": 0.105, "mean_absolute_difference_as_percent_of_the_mean_size": 2.2, "mean_absolute_difference_in_changes_between_members_as_percent_of_their_mean_size": 8.1}, "PBEsol against r²SCAN": {"on_each_member's_sign": {"agree": 2, "disagree": 0}, "on_each_pair's_order": {"agree": 1, "disagree": 0}, "mean_difference": 0.355, "mean_absolute_difference_as_percent_of_the_mean_size": 7.4, "mean_absolute_difference_in_changes_between_members_as_percent_of_their_mean_size": 14.1}}}, {"quantity": "Cl 2p3/2 binding energy from the Fermi level, in eV", "methods_and_checks": ["Plane-wave PAW DFT in VASP 6.6.1, as the difference of total energies with and without a core hole, corrected on a surface for the hole's periodic images. Each functional takes the same structure, which r²SCAN+rVV10 in our DFT code relaxed, mostly from a learned potential's proposal. Each element's binding energies are tied to one measured line, so the functionals' agreement on their size shows little, and it's their changes between members that test them. The runs have a frozen core, and on our test molecules r²SCAN's 2p shifts of Al, Si, P and S were on average 6 to 7% larger than all-electron PySCF's, by up to 0.6 eV, and some metals' were off by as large a share or more. A small shift whose initial- and final-state parts nearly cancel can be off by a larger one. A member with unlike atoms of an element gives the sort that its note names. Unless the quantity names an element, that atom can be of another element from one member to the next, as the one that binds comes first. Outside metals each face has its own zero, its vacuum level, so a change of binding energy between faces includes that of their potentials, and spectra wouldn't show it as it stands. Members can differ in their site and coverage, and their own records have the known errors."], "members": [{"member": "bare Ru(0001)", "note": "2p3/2 of Cl, bonded to 3 Ru of the surface; its sort is unchecked against measurements", "r²SCAN": 198.78, "RPBE": 198.87, "PBEsol": 198.92}, {"member": "Ru(0001), with a quarter layer of O in hcp hollows (2×2)", "note": "2p3/2 of Cl, bonded to 3 Ru of the surface; its sort is unchecked against measurements", "r²SCAN": 198.43, "RPBE": 198.52, "PBEsol": 198.59}], "agreement": {"margin": 0.1, "all methods": {"on_each_member's_sign": {"agree": 2, "disagree": 0}, "on_each_pair's_order": {"agree": 1, "disagree": 0}}, "RPBE against r²SCAN": {"on_each_member's_sign": {"agree": 2, "disagree": 0}, "on_each_pair's_order": {"agree": 1, "disagree": 0}, "mean_difference": 0.09, "mean_absolute_difference_as_percent_of_the_mean_size": 0.0, "mean_absolute_difference_in_changes_between_members_as_percent_of_their_mean_size": 0.0}, "PBEsol against r²SCAN": {"on_each_member's_sign": {"agree": 2, "disagree": 0}, "on_each_pair's_order": {"agree": 1, "disagree": 0}, "mean_difference": 0.15, "mean_absolute_difference_as_percent_of_the_mean_size": 0.1, "mean_absolute_difference_in_changes_between_members_as_percent_of_their_mean_size": 5.7}}}, {"quantity": "shift from free GeCl4's Cl bonded to Ge, in eV", "methods_and_checks": ["Plane-wave PAW DFT in VASP 6.6.1, as the difference of total energies with and without a core hole, corrected on a surface for the hole's periodic images. Each functional takes the same structure, which r²SCAN+rVV10 in our DFT code relaxed, mostly from a learned potential's proposal. Each element's binding energies are tied to one measured line, so the functionals' agreement on their size shows little, and it's their changes between members that test them. The runs have a frozen core, and on our test molecules r²SCAN's 2p shifts of Al, Si, P and S were on average 6 to 7% larger than all-electron PySCF's, by up to 0.6 eV, and some metals' were off by as large a share or more. A small shift whose initial- and final-state parts nearly cancel can be off by a larger one. A member with unlike atoms of an element gives the sort that its note names. Unless the quantity names an element, that atom can be of another element from one member to the next, as the one that binds comes first. Outside metals each face has its own zero, its vacuum level, so a change of binding energy between faces includes that of their potentials, and spectra wouldn't show it as it stands. Members can differ in their site and coverage, and their own records have the known errors."], "members": [{"member": "bare Ru(0001)", "note": "2p3/2 of Cl, bonded to 3 Ru of the surface; counted from free GeCl4's Cl bonded to Ge; its sort is unchecked against measurements", "r²SCAN": -2.69, "RPBE": -2.68, "PBEsol": -2.41}, {"member": "Ru(0001), with a quarter layer of O in hcp hollows (2×2)", "note": "2p3/2 of Cl, bonded to 3 Ru of the surface; counted from free GeCl4's Cl bonded to Ge; its sort is unchecked against measurements", "r²SCAN": -2.88, "RPBE": -2.87, "PBEsol": -2.61}], "agreement": {"margin": 0.1, "all methods": {"on_each_member's_sign": {"agree": 2, "disagree": 0}, "on_each_pair's_order": {"agree": 1, "disagree": 0}}, "RPBE against r²SCAN": {"on_each_member's_sign": {"agree": 2, "disagree": 0}, "on_each_pair's_order": {"agree": 1, "disagree": 0}, "mean_difference": 0.01, "mean_absolute_difference_as_percent_of_the_mean_size": 0.4, "mean_absolute_difference_in_changes_between_members_as_percent_of_their_mean_size": 0.0}, "PBEsol against r²SCAN": {"on_each_member's_sign": {"agree": 2, "disagree": 0}, "on_each_pair's_order": {"agree": 1, "disagree": 0}, "mean_difference": 0.275, "mean_absolute_difference_as_percent_of_the_mean_size": 9.9, "mean_absolute_difference_in_changes_between_members_as_percent_of_their_mean_size": 5.3}}}, {"quantity": "shift from the substrate's own line, of a surface atom that the species has changed, in eV", "methods_and_checks": ["Plane-wave PAW DFT in VASP 6.6.1, as the difference of total energies with and without a core hole, corrected on a surface for the hole's periodic images. Each functional takes the same structure, which r²SCAN+rVV10 in our DFT code relaxed, mostly from a learned potential's proposal. Each element's binding energies are tied to one measured line, so the functionals' agreement on their size shows little, and it's their changes between members that test them. The runs have a frozen core, and on our test molecules r²SCAN's 2p shifts of Al, Si, P and S were on average 6 to 7% larger than all-electron PySCF's, by up to 0.6 eV, and some metals' were off by as large a share or more. A small shift whose initial- and final-state parts nearly cancel can be off by a larger one. A member with unlike atoms of an element gives the sort that its note names. Unless the quantity names an element, that atom can be of another element from one member to the next, as the one that binds comes first. Outside metals each face has its own zero, its vacuum level, so a change of binding energy between faces includes that of their potentials, and spectra wouldn't show it as it stands. Members can differ in their site and coverage, and their own records have the known errors."], "members": [{"member": "bare Ru(0001)", "note": "3d5/2 of surface Ru bonded to 9 Ru, and to Ge of the species; its sort is unchecked against measurements", "r²SCAN": -0.44, "RPBE": -0.42, "PBEsol": -0.41}, {"member": "Ru(0001), with a quarter layer of O in hcp hollows (2×2)", "note": "3d5/2 of surface Ru bonded to 9 Ru, and to Ge of the species; its sort is unchecked against measurements", "r²SCAN": -0.23, "RPBE": -0.23, "PBEsol": -0.23}], "agreement": {"margin": 0.1, "all methods": {"on_each_member's_sign": {"agree": 2, "disagree": 0}, "on_each_pair's_order": {"agree": 1, "disagree": 0}}, "RPBE against r²SCAN": {"on_each_member's_sign": {"agree": 2, "disagree": 0}, "on_each_pair's_order": {"agree": 1, "disagree": 0}, "mean_difference": 0.01, "mean_absolute_difference_as_percent_of_the_mean_size": 3.0, "mean_absolute_difference_in_changes_between_members_as_percent_of_their_mean_size": 9.5}, "PBEsol against r²SCAN": {"on_each_member's_sign": {"agree": 2, "disagree": 0}, "on_each_pair's_order": {"agree": 1, "disagree": 0}, "mean_difference": 0.015, "mean_absolute_difference_as_percent_of_the_mean_size": 4.5, "mean_absolute_difference_in_changes_between_members_as_percent_of_their_mean_size": 14.3}}}]}